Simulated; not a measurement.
{"material": "amorphous SiO₂/largely crystalline HfO₂ with an oxide layer of 50% Ac and 50% Sn", "family": "dipole layers between amorphous silica and largely crystalline hafnia", "design": {"dopant": "Ac", "codopant": "Sn", "share": 50}, "added_cations_1e14_per_cm2": {"Ac": 3.63, "Sn": 3.63}, "method": "Learned potentials made this structure. NEP89 quenched the two films, and PET-MAD relaxed them, and then, with every mass set to 25 u, melted the middle of the stack at 5000 K, held it at 3200 K for 4.5 ps, cooled it to 1400 K in 9 ps and then to 100 K, and relaxed it. r²SCAN at 500 eV (PAW, Γ point, dipole correction) then relaxed it for up to 12 steps, towards 0.12 eV/Å. Atoms tagged 0 stayed where the potentials put them, and those tagged 2 moved as one body. The undoped stacks' and crystalline oxides' values were calculated beforehand in the DFT code, with the same PAW files. A threshold shift is the vacuum step of a blank, which is the same stack with a layer of HfO₂, less this stack's.", "check_against_measurements": "This method missed its check: for six elements, differences between mean shifts were 0.32 V off, where 0.25 was allowed and predicting no change gives 0.44. That supports a large change's direction, and not its size. The other quantities are unchecked. No measured shift was compared for Ac. No measured shift was compared for Sn.", "limits": "There is no silicon channel, gate metal or fixed charge, and the layer was put at the interface by hand. The potentials have no explicit long-range electrostatics. PET-MAD's energies favour large dipoles more than r²SCAN's do, so it probably exaggerates differences between layers. The slab's free faces can set its gap. The melt's height is fixed by an assumed volume for each oxide, which the added thickness mostly repeats.", "note": "This is one small glass. Its step scatters from glass to glass by 0.6 to 1.2 V, depending on the layer, so only the mean of many is a prediction. A state's shares are as the DFT code divides it among the atoms, and another division would give other shares.", "zero_of_the_shifts": "The blank only adds HfO₂ to HfO₂, which should shift nothing, yet its vacuum step lies 0.26 ± 0.05 V from that of the stack with no layer, for an unknown cause. So the zero of these shifts is unsure by about that much, and those from the blank were mostly more negative than the measured ones.", "threshold_shift_of_all_cells_V": {"mean": -0.503, "standard_error": 0.077, "cells": 111, "mean_from_the_stack_with_no_layer": -0.244}, "r2SCAN": {"vacuum_step_hafnia_less_silica_eV": -0.275, "slab_gap_eV": 2.191, "highest_filled_state_shares": {"O": 0.95, "Si": 0.0, "Hf": 0.05, "Sn": 0.0, "Ac": 0.0}, "lowest_empty_state_shares": {"O": 0.59, "Si": 0.04, "Hf": 0.03, "Sn": 0.33, "Ac": 0.02}, "threshold_shift_V": -1.021, "largest_force_left_eV_per_angstrom": 0.586, "dopants": {"Ac": {"effective_coordination_number": 5.56, "oxygen_bond_angstrom": 2.511, "share_of_its_oxygens_on_Si": 0.55, "share_of_its_oxygens_on_Hf": 0.5}, "Sn": {"effective_coordination_number": 5.13, "oxygen_bond_angstrom": 2.024, "share_of_its_oxygens_on_Si": 0.37, "share_of_its_oxygens_on_Hf": 0.74}}, "Si_O_Si_bridges": 40, "oxygens_on_one_Si": 16, "O_O_bonds": 0}, "structure_from_the_learned_potentials": {"cell_angstrom": [10.5, 10.5, 30.0], "elements": "O O Si O O O O Si O O O Si O O O Si O Si Si O O O O O O O Si O Si Si O O O Si O O Si O Si O Si O O O O Si O O Si O Si O O O O Si O O Si O O Si Si O O Si Si O Si Si O O O O Hf O O O O O O O O O Hf Hf O Hf Hf O O Hf O Hf O O O Hf O Hf Hf O O O O O O Hf Hf O O O Hf Hf O O Hf O Hf O O Hf O O O Hf O O O O Hf Hf O Hf O O O Hf O O O O Hf Hf Sn O Sn O Sn Sn O Ac Ac O O O O O O O O Ac O Ac O O", "tags": "1000100110000110010010110010011010101111100110011111001110000100111100112212111222122212111221121121212122212211121212112222122111122211211121211111111111111111111111", "positions_angstrom": [[6.431, 8.922, 10.16], [10.329, 9.98, 5.694], [3.38, 1.358, 6.397], [6.757, 5.049, 8.59], [0.823, 9.481, 10.236], [6.169, 8.656, 5.893], [4.841, 9.188, 8.076], [1.832, 7.844, 14.197], [5.418, 4.027, 13.5], [3.032, 5.545, 5.468], [8.821, 7.913, 5.77], [7.364, 7.682, 6.437], [7.902, 3.769, 6.622], [8.232, 7.039, 10.472], [3.184, 2.064, 10.545], [0.332, 0.782, 6.512], [10.494, 8.426, 7.802], [4.246, 2.03, 9.362], [10.331, 9.633, 8.891], [9.469, 2.91, 8.618], [9.089, 4.447, 10.688], [4.723, 3.605, 9.218], [5.677, 5.09, 11.087], [5.351, 0.843, 9.598], [10.488, 4.592, 6.913], [1.016, 7.548, 5.503], [8.749, 2.991, 10.079], [3.54, 8.05, 6.131], [9.413, 3.357, 7.057], [6.05, 5.36, 12.683], [5.051, 6.973, 16.913], [0.295, 0.471, 8.115], [2.159, 3.458, 12.498], [10.304, 8.426, 6.172], [5.394, 6.697, 13.259], [1.853, 0.997, 6.076], [0.976, 9.866, 11.842], [9.958, 10.065, 12.376], [4.924, 2.549, 14.182], [8.483, 6.746, 15.378], [2.745, 2.025, 12.1], [9.912, 2.078, 6.19], [6.963, 6.157, 6.133], [7.115, 2.987, 10.085], [1.072, 4.816, 9.435], [3.625, 4.202, 6.235], [1.872, 6.428, 7.634], [1.734, 8.74, 12.784], [7.779, 8.281, 9.543], [4.101, 9.39, 10.849], [6.095, 4.21, 9.798], [1.747, 0.752, 12.186], [3.558, 1.579, 8.004], [3.666, 2.724, 5.545], [0.596, 2.245, 16.387], [5.07, 9.713, 9.623], [7.697, 5.516, 12.617], [4.324, 0.111, 5.93], [2.386, 6.914, 6.15], [5.187, 4.408, 6.602], [7.48, 7.823, 8.036], [8.819, 5.854, 11.447], [4.714, 9.126, 6.474], [2.556, 3.998, 7.458], [2.388, 6.402, 13.701], [8.855, 0.781, 12.278], [0.386, 3.868, 16.887], [4.087, 1.69, 13.023], [6.7, 4.818, 6.979], [1.29, 4.928, 7.87], [9.245, 1.82, 13.509], [8.833, 9.516, 9.472], [6.353, 5.794, 24.467], [1.103, 8.548, 22.707], [9.461, 8.45, 16.039], [1.095, 5.82, 22.515], [0.733, 4.117, 18.425], [7.65, 5.374, 18.348], [7.411, 0.12, 12.358], [4.607, 8.55, 22.695], [4.606, 0.575, 22.51], [6.354, 0.544, 24.463], [9.656, 4.78, 20.868], [2.851, 5.795, 24.461], [9.856, 9.668, 23.004], [8.102, 1.831, 24.1], [10.19, 2.024, 20.525], [8.102, 7.08, 24.097], [0.27, 8.213, 19.501], [2.798, 10.018, 20.9], [8.932, 7.571, 19.934], [4.603, 1.832, 24.094], [4.602, 3.298, 22.704], [4.586, 10.238, 19.974], [6.299, 4.694, 20.897], [9.853, 8.232, 24.532], [6.405, 4.633, 16.151], [8.376, 1.362, 20.424], [6.351, 8.235, 24.519], [1.154, 0.695, 20.396], [4.603, 7.085, 24.088], [1.005, 9.975, 18.726], [6.351, 2.985, 24.528], [5.898, 2.142, 17.275], [1.099, 3.296, 22.704], [9.85, 5.791, 24.467], [8.109, 8.545, 22.707], [7.398, 8.841, 19.227], [9.848, 4.414, 22.997], [9.85, 2.983, 24.524], [1.282, 4.826, 15.948], [8.494, 0.0, 19.05], [7.857, 5.744, 20.346], [2.85, 4.416, 22.997], [10.247, 9.753, 20.888], [2.856, 8.234, 24.518], [1.019, 4.864, 20.204], [9.856, 0.542, 24.476], [7.518, 3.441, 17.458], [10.431, 7.89, 17.61], [2.85, 2.984, 24.524], [2.856, 9.667, 22.993], [8.109, 0.569, 22.519], [4.604, 5.82, 22.511], [6.401, 7.225, 19.957], [1.101, 1.831, 24.096], [2.858, 0.543, 24.461], [2.789, 4.362, 20.882], [1.545, 6.716, 19.807], [6.402, 9.897, 20.789], [1.579, 0.552, 17.201], [6.353, 4.416, 22.998], [8.1, 3.291, 22.704], [1.1, 7.082, 24.096], [8.251, 10.032, 15.38], [4.584, 1.611, 19.581], [8.1, 5.819, 22.515], [6.582, 0.452, 16.284], [8.254, 1.719, 16.625], [3.938, 4.367, 18.037], [1.098, 0.573, 22.515], [0.302, 7.589, 14.722], [6.36, 9.667, 22.993], [4.019, 2.428, 17.895], [9.566, 1.162, 15.296], [3.495, 0.392, 16.873], [7.008, 6.424, 16.717], [3.766, 8.668, 18.806], [4.291, 8.884, 16.884], [9.965, 5.435, 14.507], [10.233, 6.296, 12.043], [5.524, 9.372, 12.87], [4.34, 5.994, 19.878], [0.307, 10.185, 15.825], [7.73, 8.196, 17.329], [5.868, 9.939, 18.061], [2.811, 8.335, 15.419], [3.948, 2.932, 15.43], [9.319, 4.123, 16.548], [5.461, 9.471, 15.361], [2.077, 1.775, 18.716], [3.71, 5.302, 15.544], [6.089, 1.536, 14.619], [1.92, 5.535, 11.445], [9.185, 1.707, 10.952], [7.707, 2.81, 19.347]]}, "structure_after_r2SCAN": {"cell_angstrom": [10.5, 10.5, 30.0], "elements": "O O Si O O O O Si O O O Si O O O Si O Si Si O O O O O O O Si O Si Si O O O Si O O Si O Si O Si O O O O Si O O Si O Si O O O O Si O O Si O O Si Si O O Si Si O Si Si O O O O Hf O O O O O O O O O Hf Hf O Hf Hf O O Hf O Hf O O O Hf O Hf Hf O O O O O O Hf Hf O O O Hf Hf O O Hf O Hf O O Hf O O O Hf O O O O Hf Hf O Hf O O O Hf O O O O Hf Hf Sn O Sn O Sn Sn O Ac Ac O O O O O O O O Ac O Ac O O", "tags": "1000100110000110010010110010011010101111100110011111001110000100111100112212111222122212111221121121212122212211121212112222122111122211211121211111111111111111111111", "positions_angstrom": [[6.413, 8.89, 10.167], [10.329, 9.98, 5.694], [3.38, 1.358, 6.397], [6.757, 5.049, 8.59], [0.785, 9.591, 10.254], [6.169, 8.656, 5.893], [4.841, 9.188, 8.076], [1.801, 8.229, 13.992], [5.261, 4.081, 13.35], [3.032, 5.545, 5.468], [8.821, 7.913, 5.77], [7.364, 7.682, 6.437], [7.902, 3.769, 6.622], [8.316, 7.056, 10.507], [3.203, 2.038, 10.515], [0.332, 0.782, 6.512], [10.494, 8.426, 7.802], [4.271, 2.016, 9.347], [10.331, 9.633, 8.891], [9.469, 2.91, 8.618], [9.108, 4.484, 10.672], [4.723, 3.605, 9.218], [5.596, 5.217, 11.013], [5.382, 0.84, 9.589], [10.488, 4.592, 6.913], [1.016, 7.548, 5.503], [8.734, 3.036, 10.042], [3.54, 8.05, 6.131], [9.413, 3.357, 7.057], [5.931, 5.414, 12.628], [4.914, 7.383, 16.729], [0.295, 0.471, 8.115], [2.276, 3.776, 12.304], [10.304, 8.426, 6.172], [5.256, 6.729, 13.216], [1.853, 0.997, 6.076], [0.837, 10.203, 11.783], [9.815, 10.233, 12.356], [4.714, 2.699, 14.125], [8.338, 7.305, 14.989], [2.627, 2.25, 11.994], [9.912, 2.078, 6.19], [6.963, 6.157, 6.133], [7.1, 3.07, 10.164], [1.042, 4.861, 9.432], [3.625, 4.202, 6.235], [1.872, 6.428, 7.634], [1.758, 9.282, 12.753], [7.769, 8.278, 9.55], [4.021, 9.398, 10.752], [6.066, 4.25, 9.797], [1.398, 1.196, 12.043], [3.558, 1.579, 8.004], [3.666, 2.724, 5.545], [0.474, 2.724, 15.835], [5.076, 9.702, 9.606], [7.58, 5.481, 12.616], [4.324, 0.111, 5.93], [2.386, 6.914, 6.15], [5.187, 4.408, 6.602], [7.48, 7.823, 8.036], [8.717, 5.808, 11.481], [4.714, 9.126, 6.474], [2.556, 3.998, 7.458], [2.292, 6.834, 13.365], [8.706, 0.927, 12.099], [0.189, 4.308, 16.23], [3.831, 1.777, 13.046], [6.7, 4.818, 6.979], [1.29, 4.928, 7.87], [9.038, 2.163, 13.142], [8.831, 9.499, 9.468], [6.098, 6.432, 23.995], [0.848, 9.186, 22.234], [9.348, 9.001, 15.754], [0.84, 6.458, 22.043], [0.374, 4.663, 17.749], [7.768, 5.887, 17.849], [7.256, 0.327, 12.177], [4.352, 9.188, 22.222], [4.351, 1.213, 22.038], [6.099, 1.182, 23.99], [9.46, 5.329, 20.406], [2.596, 6.434, 23.989], [9.601, 10.306, 22.532], [7.847, 2.469, 23.627], [10.027, 2.695, 19.912], [7.847, 7.718, 23.624], [0.184, 8.733, 19.182], [2.499, 10.564, 20.447], [8.846, 8.115, 19.596], [4.348, 2.471, 23.621], [4.347, 3.937, 22.232], [4.377, 10.712, 19.675], [6.082, 5.276, 20.415], [9.598, 8.871, 24.059], [6.269, 5.2, 15.799], [8.234, 1.918, 19.929], [6.096, 8.873, 24.046], [0.945, 1.32, 19.943], [4.348, 7.723, 23.616], [0.805, 10.539, 18.321], [6.096, 3.623, 24.056], [5.814, 2.611, 17.026], [0.844, 3.934, 22.231], [9.595, 6.429, 23.995], [7.854, 9.183, 22.234], [7.307, 9.36, 18.985], [9.593, 5.053, 22.524], [9.595, 3.621, 24.052], [1.0, 5.302, 15.209], [8.062, 0.696, 18.366], [7.685, 6.241, 19.897], [2.595, 5.054, 22.524], [9.856, 10.503, 20.36], [2.602, 8.873, 24.046], [0.762, 5.229, 19.63], [9.602, 1.181, 24.004], [7.356, 3.95, 17.05], [10.314, 8.422, 17.299], [2.596, 3.622, 24.052], [2.601, 10.306, 22.521], [7.854, 1.207, 22.046], [4.349, 6.458, 22.039], [6.28, 7.718, 19.376], [0.846, 2.47, 23.624], [2.603, 1.182, 23.988], [2.504, 4.854, 20.395], [1.291, 7.102, 19.303], [6.257, 10.436, 20.403], [1.455, 1.041, 16.793], [6.098, 5.054, 22.526], [7.845, 3.93, 22.232], [0.845, 7.72, 23.623], [8.153, 10.549, 15.128], [4.342, 2.04, 19.193], [7.846, 6.457, 22.043], [6.585, 0.814, 16.29], [8.181, 2.325, 16.247], [3.717, 4.851, 17.629], [0.844, 1.211, 22.043], [0.239, 7.998, 14.496], [6.105, 10.306, 22.521], [3.856, 2.932, 17.506], [9.426, 1.633, 14.932], [3.342, 0.724, 16.54], [6.86, 6.994, 16.438], [3.494, 9.072, 18.569], [4.144, 9.284, 16.702], [9.868, 6.162, 14.367], [10.061, 6.144, 12.368], [5.282, 9.879, 12.895], [4.088, 6.56, 19.487], [0.203, 10.646, 15.428], [7.629, 8.768, 16.995], [5.616, 10.32, 17.884], [2.793, 8.597, 15.215], [3.766, 3.22, 15.342], [9.163, 4.647, 15.635], [5.501, 9.754, 15.317], [1.884, 2.378, 18.209], [3.733, 5.737, 15.207], [5.883, 1.693, 14.527], [2.155, 5.791, 11.201], [9.164, 1.658, 10.725], [7.569, 3.447, 18.962]]}, "run_times": ["melt and quench of 2 cells with the learned potential PET-MAD, 64 runs (166 atoms): 2,729 to 7,114 s each on 4 vCPUs (AMD EPYC, Intel Xeon).", "r²SCAN relaxation, 127 runs (166 atoms): 375 to 3,554 s each on 16 vCPUs (AMD EPYC, Intel Xeon).", "HSE06 single point, 3 runs (166 atoms): 745 to 1,917 s each on 16 vCPUs (AMD EPYC, Intel Xeon)."]}